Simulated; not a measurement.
{"formula": "SrGa2O4", "space_group": "P2_1/c", "property": "formation and cohesive energy", "units": {"formation energy": "eV per atom", "cohesive energy": "eV per atom"}, "notes": ["These energies are for 0 K, without zero-point motion, and without spin–orbit coupling unless their method names it.", "The starting structure is a calculated one from the Materials Project, with 56 atoms in the primitive cell.", "A method without structure_from relaxed the crystal itself. Its time sums all of its runs on this crystal, with any search of magnetic orders. A method with structure_from starts from that ground state, whose runs its time leaves out, and so does one with relaxed_again_from, which then relaxes the crystal by its own method. Runs on elements and free atoms, which many crystals share, are mostly left out too. Machines differ, so like runs' times can differ severalfold. K-points are counted before symmetry."], "calculated": {"the local density approximation": [{"method": "LDA", "program": "dft", "notes": ["Its PAW files were made for PBE, and in tests two programs' LDA formation energies typically differed by 0.01 eV per atom, and by 0.02 in oxides."], "values": {"formation energy": -2.529}, "vCPU_hours": 0.53, "longest_run": "LDA single point with band energies (56 atoms, 12 k-points, bands at 59 k-points): 30 s on 16 vCPUs (AMD EPYC)"}], "GGAs": [{"method": "BLYP", "program": "dft", "values": {"formation energy": -2.303}, "vCPU_hours": 0.6, "longest_run": "BLYP single point with band energies (56 atoms, 12 k-points, bands at 59 k-points): 54 s on 16 vCPUs (AMD EPYC)"}, {"method": "PBE", "program": "dft", "values": {"formation energy": -2.218}, "vCPU_hours": 0.4, "longest_run": "PBE single point with band energies (56 atoms, 12 k-points, bands at 59 k-points): 26 s on 16 vCPUs (AMD EPYC)"}, {"method": "PBEsol", "program": "dft", "values": {"formation energy": -2.29}, "vCPU_hours": 0.42, "longest_run": "PBEsol single point with band energies (56 atoms, 12 k-points, bands at 59 k-points): 31 s on 16 vCPUs (AMD EPYC)"}, {"method": "revPBE", "program": "dft", "values": {"formation energy": -2.091}, "vCPU_hours": 0.78, "longest_run": "revPBE single point with band energies (56 atoms, 12 k-points, bands at 59 k-points): 1.8 min on 16 vCPUs (AMD EPYC)", "notes_on_the_results": {"notes": ["Its formation energy is from fcc Sr (space group Fm-3m, ferromagnetic in revPBE, unlike the real metal), α-Ga (space group Cmce) and O₂ molecules."]}}, {"method": "RPBE", "program": "dft", "values": {"formation energy": -2.084}, "vCPU_hours": 0.55, "longest_run": "RPBE single point with band energies (56 atoms, 12 k-points, bands at 59 k-points): 45 s on 16 vCPUs (AMD EPYC)", "notes_on_the_results": {"notes": ["Its formation energy is from fcc Sr (space group Fm-3m, ferromagnetic in RPBE, unlike the real metal), α-Ga (space group Cmce) and O₂ molecules."]}}], "GGAs with dispersion forces": [{"method": "PBE+D3", "program": "dft", "values": {"formation energy": -2.281}, "vCPU_hours": 0.38, "longest_run": "PBE+D3 single point with band energies (56 atoms, 12 k-points, bands at 59 k-points): 30 s on 16 vCPUs (AMD EPYC)"}, {"method": "revPBE+D3", "program": "dft", "values": {"formation energy": -2.21}, "vCPU_hours": 0.58, "longest_run": "revPBE+D3 single point with band energies (56 atoms, 12 k-points, bands at 59 k-points): 52 s on 16 vCPUs (AMD EPYC)"}], "meta-GGAs": [{"method": "r²SCAN", "program": "dft", "values": {"formation energy": -2.46, "cohesive energy": 5.15}, "vCPU_hours": 0.46, "longest_run": "r²SCAN single point with band energies (56 atoms, 12 k-points, bands at 59 k-points): 34 s on 16 vCPUs (AMD EPYC)", "notes_on_the_results": {"notes": ["Its formation energy is from fcc Sr (space group Fm-3m, ferromagnetic in r²SCAN, unlike the real metal; the moments lower it by about 8 meV per atom), α-Ga (space group Cmce) and O₂ molecules."]}}, {"method": "r²SCAN+D3", "program": "dft", "values": {"formation energy": -2.492}, "vCPU_hours": 0.6, "longest_run": "r²SCAN+D3 single point with band energies (56 atoms, 12 k-points, bands at 59 k-points): 55 s on 16 vCPUs (AMD EPYC)", "notes_on_the_results": {"notes": ["Its formation energy is from fcc Sr (space group Fm-3m, ferromagnetic in r²SCAN+D3, unlike the real metal; the moments lower it by about 8 meV per atom), α-Ga (space group Cmce) and O₂ molecules."]}}, {"method": "r²SCAN+D4", "program": "dft", "values": {"formation energy": -2.491}, "vCPU_hours": 0.63, "longest_run": "r²SCAN+D4 single point with band energies (56 atoms, 12 k-points, bands at 59 k-points): 43 s on 16 vCPUs (AMD EPYC)", "notes_on_the_results": {"notes": ["Its formation energy is from fcc Sr (space group Fm-3m, ferromagnetic in r²SCAN+D4, unlike the real metal; the moments lower it by about 8 meV per atom), α-Ga (space group Cmce) and O₂ molecules."]}}, {"method": "r²SCAN+rVV10", "program": "dft", "values": {"formation energy": -2.502, "cohesive energy": 5.27}, "vCPU_hours": 0.58, "longest_run": "r²SCAN+rVV10 single point (56 atoms, 12 k-points, spin-polarised): 35 s on 16 vCPUs (Intel Xeon)", "notes_on_the_results": {"notes": ["Its formation energy is from fcc Sr (space group Fm-3m, ferromagnetic in r²SCAN+rVV10, unlike the real metal; the moments lower it by about 8 meV per atom), α-Ga (space group Cmce) and O₂ molecules."]}}], "hybrid functionals": [{"method": "B3LYP", "program": "dft", "values": {"formation energy": -2.449}, "vCPU_hours": 1.2, "longest_run": "r²SCAN single point (56 atoms, 4 k-points): 35 s on 4 vCPUs (Intel Xeon)"}, {"method": "HSE06", "program": "dft", "values": {"formation energy": -2.327}, "vCPU_hours": 1.1, "longest_run": "r²SCAN single point (56 atoms, 54 k-points): 39 s on 16 vCPUs (AMD EPYC)", "notes_on_the_results": {"notes": ["Its formation energy is from fcc Sr (space group Fm-3m, ferromagnetic in the lowest state that our search found in HSE06, unlike the real metal; the moments lower it by about 5 meV per atom), α-Ga (space group Cmce) and O₂ molecules."]}}, {"method": "HSE06+D3", "program": "dft", "values": {"formation energy": -2.392}, "vCPU_hours": 1.4, "longest_run": "HSE06+D3 relaxation (56 atoms, 4 k-points, 5 steps): 43 s on 32 vCPUs (AMD EPYC)", "notes_on_the_results": {"notes": ["Its formation energy is from fcc Sr (space group Fm-3m, ferromagnetic in the lowest state that our search found in HSE06+D3, unlike the real metal; the moments lower it by about 5 meV per atom), α-Ga (space group Cmce) and O₂ molecules."]}}, {"method": "HSEsol", "program": "dft", "values": {"formation energy": -2.398}, "vCPU_hours": 5.5, "longest_run": "HSEsol relaxation (56 atoms, 4 k-points, 5 steps): 6.2 min on 32 vCPUs (AMD EPYC)", "notes_on_the_results": {"notes": ["Its formation energy is from fcc Sr (space group Fm-3m, ferromagnetic in the lowest state that our search found in HSEsol, unlike the real metal), α-Ga (space group Cmce) and O₂ molecules."]}}, {"method": "PBE0", "program": "dft", "values": {"formation energy": -2.345}, "vCPU_hours": 1.2, "longest_run": "PBE0 relaxation (56 atoms, 4 k-points, 5 steps): 40 s on 32 vCPUs (AMD EPYC)"}, {"method": "r²SCAN0", "program": "dft", "values": {"formation energy": -2.504}, "vCPU_hours": 1.6, "longest_run": "r²SCAN single point with band energies (56 atoms, 12 k-points, bands at 59 k-points): 99 s on 16 vCPUs (AMD EPYC)", "notes_on_the_results": {"notes": ["Its formation energy is from fcc Sr (space group Fm-3m, ferromagnetic in the lowest state that our search found in r²SCAN0, unlike the real metal), α-Ga (space group Cmce) and O₂ molecules."]}}, {"method": "r²SCANh", "program": "dft", "values": {"formation energy": -2.478}, "vCPU_hours": 1.6, "longest_run": "r²SCAN single point with band energies (56 atoms, 12 k-points, bands at 59 k-points): 1.7 min on 16 vCPUs (AMD EPYC)", "notes_on_the_results": {"notes": ["Its formation energy is from fcc Sr (space group Fm-3m, ferromagnetic in the lowest state that our search found in r²SCANh, unlike the real metal; the moments lower it by about 15 meV per atom), α-Ga (space group Cmce) and O₂ molecules."]}}]}}